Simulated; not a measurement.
{"formula": "Ba3Mn3N5", "space_group": "P-1", "property": "magnetic ordering temperature, exchange couplings and magnons", "method": {"name": "r²SCAN linear response, with a classical Monte Carlo", "program": "The DFT code and UppASD 6.0.2"}, "notes": ["The spins are turned slightly, with all the electrons free to relax, and the energy is mapped on E = −Σ J e·e over pairs of unit vectors, so a positive J favours parallel spins.", "The magnons are from linear spin-wave theory without anisotropy.", "The Curie–Weiss temperature is much rougher than an ordering temperature, and can have the wrong sign where couplings compete.", "A coupling's neighbours are the number of such pairs that an atom of its first site has, on average.", "An element's sites are numbered as they come in the structure.", "The remaining notes are on the crystal's structure and ground state.", "r²SCAN can choose the wrong magnetic order, or give one to a crystal that really has none."], "caution": "Some of these results are doubtful; see the notes after them.", "values": {"neel_temperature_K": 289, "mean_field_temperature_K": 713, "curie_weiss_temperature_K": -868, "model_keeps_the_order": true, "magnon_bandwidth_meV": 235, "fastest_magnon_speed_km_per_s": 58, "slowest_magnon_speed_km_per_s": 15, "mean_spins_with_what_they_induce_μB": {"Mn1": 4.01, "Mn2": 1.83, "Mn3": 1.92}, "chief_couplings": [{"pair": "Mn2–Mn2", "distance_Å": 2.52, "neighbours": 1, "spins": "opposed", "J_meV": -112.6}, {"pair": "Mn1–Mn1", "distance_Å": 2.57, "neighbours": 1, "spins": "opposed", "J_meV": -120.1}, {"pair": "Mn1–Mn3", "distance_Å": 2.88, "neighbours": 1, "spins": "opposed", "J_meV": -32.5}, {"pair": "Mn1–Mn3", "distance_Å": 3.44, "neighbours": 1, "spins": "opposed", "J_meV": -37.9}, {"pair": "Mn1–Mn3", "distance_Å": 6.03, "neighbours": 1, "spins": "opposed", "J_meV": -24.0}, {"pair": "Mn2–Mn3", "distance_Å": 3.54, "neighbours": 1, "spins": "parallel", "J_meV": 58.1}, {"pair": "Mn1–Mn2", "distance_Å": 3.64, "neighbours": 1, "spins": "opposed", "J_meV": -17.4}]}, "structure": {"cell": {"a": 5.923, "b": 8.029, "c": 8.866, "alpha": 103.99, "beta": 105.7, "gamma": 102.61}, "sites": [["Ba", "2i", 0.1714, 0.3678, 0.3833], ["Ba", "2i", 0.2041, 0.2246, 0.733], ["Ba", "2i", 0.2548, 0.9189, 0.1104], ["Mn", "2i", 0.2024, 0.4885, 0.0905], ["Mn", "2i", 0.4001, 0.8392, 0.4876], ["Mn", "2i", 0.415, 0.6758, 0.8258], ["N", "2i", 0.1752, 0.5759, 0.8959], ["N", "2i", 0.2604, 0.2447, 0.0562], ["N", "2i", 0.2751, 0.0213, 0.4424], ["N", "2i", 0.3477, 0.6689, 0.3079], ["N", "2i", 0.3338, 0.7467, 0.6486]], "relaxed_in": "r²SCAN", "starting_structure": "a calculated one from the Alexandria database"}, "ground_state": {"method": "r²SCAN", "program": "dft", "energy_above_hull_meV_per_atom": 62, "magnetic_order": "antiferromagnetic"}, "notes_on_the_results": {"notes": ["In this calculation it is an insulator, with a gap of 0.25 eV. That is judged on a k-mesh, between whose points so narrow a gap may close.", "All of one atom's couplings add up to: Mn1 +217, Mn2 +178, Mn3 +138 meV. In such a sum each counts as positive where it favours this order. The model fades them out between 7 and 14 Å, and each sum is of the faded ones, though the chief couplings are given whole. In the model, parallel spins lie 178 meV per spin above this order, with the structure held.", "In the model this order is stable against every small turn, so no spiral, canting or other order lies lower.", "The response is on a k-mesh of 48 points, with a smearing of 0.05 eV.", "With the same couplings, quantum spins that all had one S would have mean-field and Curie–Weiss temperatures (S + 1)/S times as large as these classical ones. But the model's moments differ in size, and if the real spins do too, no such factor holds.", "For Cr, Mn, Fe and Ni, r²SCAN's couplings are usually too strong (judging by Alaei et al., arXiv:2504.15764). Classical spins order too low, which partly hides that in the temperature.", "The remaining notes are on the crystal's structure and ground state.", "Calculated moments can open a gap as narrow as this crystal's in one that is really a metal, as r²SCAN's do in TaSe₂, though a real gap may also be wider."]}, "run_times": {"this_property": ["r²SCAN single point (44 atoms, 3×3×3 k-mesh, spin-polarised, light settings): 22 s on 16 vCPUs (AMD EPYC).", "r²SCAN single point with exchange couplings (44 atoms, 48 k-points, spin-polarised): 23 min on 16 vCPUs (Intel Xeon).", "UppASD, classical Heisenberg Monte Carlo temperature scan with the model's ground state and spin waves (12 spins and 1,076 couplings per cell, supercells of some thousands of spins): 2.2 min on 2 vCPUs (AMD EPYC).", "Together these used 6.3 vCPU-hours."]}}